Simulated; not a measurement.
{"formula": "Li5Mg7", "space_group": "C2/m", "property": "relaxed structure and formation energy", "method": {"name": "r²SCAN", "program": "dft", "known_error": "On alloys and other crystals with few anions or none in our tests, it missed measured formation enthalpies by 0.05 eV per atom and volumes by 1.5% on average. Its competing phases and elements may have used any of our builds. Put on one zero, their energies agreed within 0.13 meV per atom in nine of ten, but about one magnetic run in fifty ended in another state."}, "notes": ["A learned potential took the relaxation's first steps, and DFT finished it. No distortion of lower symmetry was looked for, except any that an order of spins or orbitals brings, so the crystal may be unstable against one.", "The hull is built from a list of measured and predicted phases of these elements, in the same method. Most of those were relaxed by a learned potential and then loosely by DFT, which in a few left the potential's cell as it was.", "The states at the Fermi level are averaged over about 0.1 eV.", "A label such as Li1 counts that element's sites, in the structure's order.", "The formation energy is relative to bcc Li and hcp Mg.", "Our list of phases has no other structure of this formula, so none was compared."], "values": {"formation_energy_eV_per_atom": -0.048, "energy_above_hull_meV_per_atom": 7, "cohesive_energy_eV_per_atom": 1.7, "band_gap_eV": 0.0, "states_at_fermi_level_per_eV_per_atom": 0.33, "unenhanced_sommerfeld_coefficient_mJ_per_K2_per_mol_of_atoms": 0.78, "density_g_per_cm3": 1.36, "volume_Å3_per_atom": 20.89, "magnetic_order": "none", "dimensions_of_bonding": 3, "is_polar": false, "nearest_neighbours_Å": {"Li–Li": 2.91, "Li–Mg": 2.93, "Mg–Mg": 3.01}, "neighbours": {"Li1": "2 Li at 2.94 Å and 12 Mg (6 at 2.98 to 3.07 and 6 at 3.52 to 3.56 Å)", "Li2": "3 Li (1 at 2.91 and 2 at 2.95 Å) and 8 Mg at 2.94 to 3.44 Å", "Li3": "2 Li at 2.91 and 2.94 Å and 10 Mg (6 at 2.93 to 3.05 and 4 at 3.46 to 3.62 Å) [2 more Li at 3.60 Å]", "Mg1": "6 Mg (2 at 3.01 and 4 at 3.44 Å) and 8 Li (6 at 3.05 and 2 at 3.44 Å)", "Mg2": "5 Li at 2.94 to 3.09 Å and 8 Mg at 3.08 to 3.44 Å", "Mg3": "6 Li (3 at 2.93 to 2.98 and 3 at 3.46 to 3.56 Å) and 8 Mg at 3.03 to 3.43 Å", "Mg4": "8 Li (3 at 2.94 and 5 at 3.31 to 3.62 Å) and 6 Mg at 3.01 to 3.31 Å"}, "lowest_mixture_of_other_formulas": [{"formula": "Li4Mg5", "space_group": "C2/m", "share_of_atoms": 0.75, "formation_energy_eV_per_atom": -0.055, "structure_is_from": "Alexandria"}, {"formula": "LiMg2", "space_group": "I4/mmm", "share_of_atoms": 0.25, "formation_energy_eV_per_atom": -0.056, "structure_is_from": "the Materials Project"}], "energy_above_that_mixture_meV_per_atom": 7}, "structure": {"cell": {"a": 10.488, "b": 4.899, "c": 10.38, "beta": 109.96}, "sites": [["Li", "2a", 0, 0, 0], ["Li", "4i", 0.1681, 0, 0.4864], ["Li", "4i", 0.247, 0, 0.2431], ["Mg", "2d", 0, 0.5, 0.5], ["Mg", "4i", 0.0888, 0, 0.7469], ["Mg", "4i", 0.3416, 0, 0.008], ["Mg", "4i", 0.4029, 0, 0.7413]], "relaxed_in": "r²SCAN", "before_relaxation": {"source": "a calculated one from the Alexandria database", "space_group": "C2/m", "cell": {"a": 10.384, "b": 4.901, "c": 10.45, "beta": 109.44}, "sites": [["Li", "2a", 0, 0, 0], ["Li", "4i", 0.1692, 0, 0.4873], ["Li", "4i", 0.2472, 0, 0.2442], ["Mg", "2d", 0, 0.5, 0.5], ["Mg", "4i", 0.0882, 0, 0.7456], ["Mg", "4i", 0.3419, 0, 0.0085], ["Mg", "4i", 0.4027, 0, 0.7408]]}}, "notes_on_the_results": {"notes": ["The relaxed crystal is itself among the listed phases, one from Alexandria.", "No moments survive from a start with parallel spins."]}, "run_times": {"relaxation_and_ground_state": ["The learned potential PET-MAD, first guess at the structure, which DFT may not use (12 atoms): 10 s on 4 vCPUs (Intel Xeon).", "r²SCAN single point, 2 runs (12 atoms): 18 s (128 k-points, light settings) and 26 s (50 k-points, spin-polarised) on 4 vCPUs (Intel Xeon).", "r²SCAN single point, 2 runs (12 atoms): 8 s (128 k-points, spin-polarised, light settings) and 23 s (320 k-points) on 16 vCPUs (Intel Xeon).", "r²SCAN relaxation, 2 runs (12 atoms): 15 s (144 k-points, 7 steps) and 38 s (320 k-points, 4 steps) on 16 vCPUs (Intel Xeon).", "r²SCAN single point with band energies (12 atoms, 192 k-points, bands at 298 k-points): 10 s on 16 vCPUs (Intel Xeon).", "Together these used 29 vCPU-minutes."]}}